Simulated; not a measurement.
{"formula": "MgCdZn2Se4", "space_group": "I-42m", "property": "point defect", "of": {"defect": "Cd vacancy"}, "method": {"name": "r²SCAN+rVV10 supercell at one k-point, searched from several starting structures in PBEsol, corrected for its size, and set against HSE06's band edges", "program": "VASP 6.6.1, with our DFT code for the band edges and the permittivity, and pydefect 0.10.1 for the correction", "known_error": "This sort of defect wasn't checked systematically, but donors' levels deeper than 0.1 eV were 0.4 eV from measured ones on average, and anion vacancies' 0.6 eV, and localised holes were up to 0.8 eV too deep; formation energies were 0.5 eV off for Schottky and Frenkel pairs, nearly all in halides, and a like calculation of neutral oxygen vacancies was 0.8 eV off."}, "notes": ["Charges from +4 to −2 were calculated, in a supercell of 48 atoms whose images lie 10.9 Å apart. There, at one mean-value k-point, away from Γ, VASP relaxed 37 defect structures with PBEsol, and then, with r²SCAN+rVV10, the best at each charge that the defect held. A relaxation stops, often at its first step in the second functional, once it is predicted to gain under 4 meV more in the first or 8 meV in the second, and that gain is counted. One that runs out of steps may have up to 50 meV left. The size correction (after Kumagai and Oba) uses a static permittivity of 8.7 to 8.8 by axis.", "At a charge of 0 or above, the vacancy's holes can bond the anions around it in many ways. So further starting structures brought those anions together, or moved one towards the empty site. The most promising new structures, if any, were also relaxed in r²SCAN+rVV10, and count where it finds them clearly lower. A still lower one isn't ruled out.", "The remaining notes are on the crystal's structure and ground state.", "The gap in r²SCAN+rVV10 is typically 20 to 30% too narrow, by our tests."], "caution": "Some of these results are doubtful; see the notes after them.", "structure": {"cell": {"a": 5.795, "c": 11.774}, "sites": [["Mg", "2a", 0, 0, 0], ["Cd", "2b", 0, 0, 0.5], ["Zn", "4d", 0, 0.5, 0.25], ["Se", "8i", 0.2438, 0.2438, 0.1343]], "relaxed_in": "r²SCAN+rVV10", "starting_structure": "a calculated one from the Alexandria database"}, "values": {"host_band_gap_eV": 2.43, "stable_charges": [2, -1, -2], "further_charges_may_be_stable": true, "transition_levels": [{"charges": "+2/-1", "above_valence_band_eV": null, "below_conduction_band_eV": null}, {"charges": "-1/-2", "above_valence_band_eV": 1.27, "below_conduction_band_eV": 1.16, "kind": "hole localised at the defect"}], "formation_energy_with_fermi_level_at_valence_band_top_eV": {"+2": 1.54, "+1": 2.25, "0": 2.42, "-1": 2.82, "-2": 4.09}, "formation_energy_with_fermi_level_in_mid_gap_eV": 1.61, "growth_for_these_energies": {"favours_the_defect": "most", "chemical_potentials_from_elements_at_0_K_eV": {"Cd": -1.39}, "in_equilibrium_with": ["the phases into which the crystal would decompose, in its place", "solid CdSe from the Materials Project", "solid MgSe from the Materials Project", "solid MgSe₂ from the Materials Project"]}, "opposite_growth": {"chemical_potentials_from_elements_at_0_K_eV": {"Cd": 0.0}, "in_equilibrium_with": ["the phases into which the crystal would decompose, in its place", "elemental Cd"], "adds_to_formation_energy_eV": 1.39}, "unpaired_electrons": {"+2": 0, "-1": 1, "-2": 0}, "capture_of_a_carrier": {"charge_before": -1, "captures": "electron", "zero_phonon_line_eV": 1.16, "relaxation_energy_eV": 0.51, "mean_phonon_energy_meV": 21, "huang_rhys_factor": 24.4, "classical_barrier_to_nonradiative_capture_eV": 0.21, "emission_peak_if_radiative_eV": 0.65, "emission_width_at_300_K_eV": 0.39}}, "ground_state": {"method": "r²SCAN+rVV10", "program": "our DFT code", "energy_above_hull_meV_per_atom": 22, "magnetic_order": "none"}, "notes_on_the_results": {"notes": ["Aligned by the mean electrostatic potential, HSE06's valence-band top lies 0.32 eV below r²SCAN+rVV10's, and its conduction-band bottom 0.21 eV above r²SCAN+rVV10's, whose gap is 1.90 eV with the supercell's settings. Unless it is said below, a deep level stays put while those edges move, so its depth changes by that edge's shift.", "The level (+2/−1) isn't settled, since if the localised hole comes out too deep, it comes out too near the valence band. The crossing (+2/−2) doesn't depend on that, and lies 0.64 eV above the valence-band top. At the level (−1/−2) the hole is localised on a single Se (one with 1 Mg and 2 Zn neighbours). Its energy is taken from the orbital that it empties, in the distorted cell with that orbital filled, since r²SCAN would spread it out, and moves with the valence-band top from r²SCAN to HSE06.", "At a charge of −2, its 4 nearest Se (at first 2.63 Å away) move about 0.25 Å inwards. At a charge of +2, one Se atom nearby moves 3.3 Å, into the empty site, and then has 3 Se at 2.54 to 2.67 Å. At a charge of −1 the defect has the localised hole. 70% of its orbital is on one Se. The Se's 2 bonds to Zn, of 2.41 Å, lengthen by 0.10 Å, and its bond to Mg, of 2.51 Å, lengthens by 0.10 Å. The Se moves 0.37 Å relative to those neighbours.", "At a charge of 0 it or the atoms near it can rearrange, but the best such structure that was found misses being stable by 0.02 eV where it comes nearest: one Se atom nearby moves 1.0 Å towards the site, and then has 1 Se at 2.42 Å, 1 Zn at 2.50 Å and 1 Mg at 2.59 Å, while one other Se atom moves 0.9 Å towards the site.", "These energies put the crystal 22 meV per atom above its competing phases of other formulas, which is within the functional's error, so it is taken as level with them, which narrows the chemical potentials' range or fixes them.", "At a charge of −1 the defect can capture an electron from the conduction-band bottom, which frees 1.16 eV. The atoms then move, by 4.9 amu^½ Å in mass-weighted distance, and give 0.51 eV to phonons, so the emission peaks at 0.65 eV. Of that relaxation, 0.13 eV is the correction for the cell's size, mostly for the ions' polarisation beyond it. The motion and its forces are only those within the cell. By the forces that set off that motion, the phonons' mean energy is 21 meV, and so the Huang–Rhys factor is 24. That makes the band 0.24 eV wide at half its height in the cold, and 0.39 eV at 300 K. The two states' parabolas cross 0.21 eV up, which is the classical barrier to capture without light. Any error in HSE06's gap passes into these energies. Stiff modes rule the phonons' mean energy, so the Huang–Rhys factor is a lower bound. In our tests in GaN, this method's emission peaks were 0.15 to 0.9 eV too low.", "These numbers aren't settled, and are only for information. Counted from the valence-band top, the runs put the level (+2/−1) at 0.43 eV.", "With the Fermi level at the valence-band top, the formation energy is 2.57 eV at a charge of +4. By these runs that charge is never stable, and in a larger cell the defect may not keep it.", "With the Fermi level less than 0.39 eV below the conduction-band bottom its energy is below zero, so it would form until it had pushed the Fermi level back.", "At a charge of +2 it has in effect become Se on Cd's site beside a vacancy of Se. No barrier to that change was calculated, so a plain vacancy may persist, with other levels. Only the nearest neighbours are listed, so longer bonds may be left out. HSE06 often makes so wide a gap too narrow, by a few tenths of an eV or, in the widest, by over 2 eV, so levels may lie further from one edge or both than is given, and one just inside the true gap may be missed. The edges' error also passes into the formation energies of charged states, and of those with a shallow or localised carrier."]}, "run_times": {"this_property": ["Our DFT code, r²SCAN single point, 2 runs (8 atoms): 9 s (75 k-points) and 13 s (200 k-points) on 4 vCPUs (AMD EPYC).", "Our DFT code, r²SCAN single point with band energies, 2 runs (8 atoms, 75 k-points): 9 s (bands at 3 k-points) and 21 s (bands at 49 k-points) on 4 vCPUs (AMD EPYC).", "Our DFT code, HSE06 single point with band energies (8 atoms, 75 k-points, bands at 1 k-point): 51 s on 16 vCPUs (AMD EPYC).", "Our DFT code, r²SCAN single point with band energies (8 atoms, 5×5×5 k-mesh, bands at 4 k-points): 11 s on 4 vCPUs (AMD EPYC).", "Our DFT code, r²SCAN DFPT Γ-point phonons, permittivity and Born charges with their ground state (8 atoms, 75 k-points, 6×6×6 k-mesh for the density and further k-points of its own for the field's response): 40 s on 16 vCPUs (AMD EPYC).", "pydefect, finite-size charge corrections, 44 runs: 1 to 4 s each on 4 vCPUs (AMD EPYC), summing to 1.8 min.", "Its runs, timed or not, include those on the perfect crystal, and any on an element, but not those behind its hull of competing phases."]}}